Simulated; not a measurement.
{"formula": "Rb2CO3", "space_group": "P2_1/c", "property": "phonon spectrum", "method": {"name": "harmonic phonons by finite displacements in r²SCAN", "program": "The DFT code for the forces and phonopy 4.13 for the interpolation, with our own scripts for the force constants and sums", "known_error": "In our tests of r²SCAN on insulators without moments, the highest optical frequency at Γ, without any longitudinal shift, was typically 1.3% from the measured one (91 crystals) and the entropy at 298 K 1.2% (62), with nine in ten within about 6 and 4%, but one soft polar mode was 30% too low."}, "notes": ["The force constants are from frozen waves at 8 distinct wavevectors, on a superlattice that is at least 11 Å across.", "The LO–TO splitting is from Born charges and ε∞ found by perturbation theory with r²SCAN.", "The optical frequencies at Γ are without the shift of the longitudinal modes.", "The sums over the modes are given whether or not the crystal survives to each temperature, and leave out anharmonicity and thermal expansion.", "An instability between the calculated wavevectors could be missed, as could a weak one to a uniform strain.", "The Debye temperature is that of a Debye spectrum with the same mean frequency, and can lie far from the usual one, which rests on the sound waves.", "The dispersion's lines are in the reciprocal axes of the conventional cell, and run from Γ up to the wave that doubles the primitive cell. A point with * is interpolated, which is least sure for the lowest branches, and can make a real mode imaginary. At ζ = 0 the longitudinal modes have their shift for that direction.", "Wavevectors q are in the reciprocal axes of the conventional cell.", "The remaining notes are on the crystal's structure and ground state.", "The gap in r²SCAN is typically 20 to 30% too narrow, by our tests."], "structure": {"cell": {"a": 5.866, "b": 10.044, "c": 7.399, "beta": 98.32}, "sites": [["Rb", "4e", 0.2371, 0.2258, 0.474], ["Rb", "4e", 0.2596, 0.5824, 0.3102], ["C", "4e", 0.2521, 0.5823, 0.7401], ["O", "4e", 0.089, 0.6332, 0.8177], ["O", "4e", 0.2379, 0.0397, 0.1826], ["O", "4e", 0.4301, 0.6528, 0.7164]], "relaxed_in": "r²SCAN", "starting_structure": "a measured one from the Crystallography Open Database"}, "values": {"has_imaginary_modes": false, "highest_frequency_cm-1": 1493, "optical_frequencies_at_gamma_cm-1": [49, 52, 53, 54, 56, 65, 67, 70, 73, 74, 76, 76, 78, 84, 86, 95, 95, 97, 98, 103, 107, 107, 109, 117, 125, 131, 135, 135, 138, 138, 140, 145, 146, 149, 149, 153, 159, 160, 162, 163, 167, 170, 172, 179, 186, 679, 679, 681, 682, 686, 687, 687, 689, 869, 869, 870, 871, 1063, 1063, 1063, 1063, 1388, 1393, 1400, 1403, 1407, 1411, 1421, 1465], "highest_longitudinal_frequency_at_gamma_cm-1": 1493, "frequencies_at_zone_boundary_cm-1": {"q = (0, 1/2, 1/2)": [24, 24, 48, 48, 49, 49, 57, 57, 68, 68, 69, 69, 76, 76, 82, 82, 88, 88, 91, 91, 97, 97, 99, 99, 106, 106, 113, 113, 131, 131, 133, 133, 142, 142, 143, 143, 152, 152, 159, 159, 163, 163, 165, 165, 192, 192, 195, 195, 680, 680, 680, 680, 686, 686, 688, 688, 870, 870, 872, 872, 1063, 1063, 1063, 1063, 1398, 1398, 1402, 1402, 1425, 1425, 1436, 1436], "q = (0, 1/2, 0)": [26, 26, 40, 40, 52, 52, 56, 56, 62, 62, 68, 68, 77, 77, 80, 80, 82, 82, 95, 95, 97, 97, 103, 103, 111, 111, 118, 118, 131, 131, 137, 137, 140, 140, 147, 147, 155, 155, 158, 158, 161, 161, 166, 166, 172, 172, 205, 205, 680, 680, 680, 680, 686, 686, 688, 688, 869, 869, 871, 871, 1063, 1063, 1063, 1063, 1397, 1397, 1404, 1404, 1416, 1416, 1469, 1469], "q = (0, 0, 1/2)": [35, 35, 38, 38, 44, 44, 58, 58, 65, 65, 74, 74, 81, 81, 84, 84, 86, 86, 89, 89, 92, 92, 102, 102, 111, 111, 115, 115, 131, 131, 135, 135, 141, 141, 146, 146, 152, 152, 155, 155, 162, 162, 169, 169, 181, 181, 203, 203, 679, 679, 681, 681, 686, 686, 688, 688, 870, 870, 872, 872, 1063, 1063, 1063, 1063, 1391, 1391, 1402, 1402, 1417, 1417, 1442, 1442], "q = (1/2, 0, 1/2)": [37, 37, 43, 43, 55, 55, 66, 66, 69, 69, 73, 73, 79, 79, 84, 84, 88, 88, 90, 90, 97, 97, 105, 105, 111, 111, 123, 123, 130, 130, 134, 134, 140, 140, 150, 150, 156, 156, 157, 157, 160, 160, 168, 168, 181, 181, 185, 185, 680, 680, 681, 681, 688, 688, 691, 691, 869, 869, 872, 872, 1063, 1063, 1063, 1063, 1388, 1388, 1407, 1407, 1427, 1427, 1456, 1456], "q = (1/2, 1/2, 1/2)": [38, 38, 45, 45, 53, 53, 66, 66, 70, 70, 75, 75, 78, 78, 81, 81, 83, 83, 91, 91, 100, 100, 101, 101, 112, 112, 120, 120, 132, 132, 134, 134, 143, 143, 146, 146, 156, 156, 156, 156, 161, 161, 168, 168, 184, 184, 185, 185, 680, 680, 680, 680, 688, 688, 691, 691, 869, 869, 872, 872, 1063, 1063, 1063, 1063, 1388, 1388, 1402, 1402, 1428, 1428, 1460, 1460], "q = (1/2, 0, 0)": [39, 41, 42, 46, 58, 58, 66, 67, 67, 70, 71, 78, 80, 81, 81, 81, 88, 90, 92, 94, 96, 97, 103, 104, 111, 113, 114, 124, 126, 134, 134, 140, 142, 144, 147, 148, 148, 152, 155, 161, 161, 162, 169, 171, 181, 181, 185, 190, 679, 680, 681, 682, 687, 689, 691, 692, 870, 870, 870, 871, 1063, 1063, 1063, 1063, 1387, 1392, 1398, 1410, 1417, 1423, 1463, 1467], "q = (1/2, 1/2, 0)": [42, 42, 49, 49, 58, 58, 63, 63, 66, 66, 75, 75, 79, 79, 79, 79, 86, 86, 92, 92, 101, 101, 104, 104, 110, 110, 117, 117, 128, 128, 139, 139, 141, 141, 145, 145, 152, 152, 160, 160, 162, 162, 168, 168, 185, 185, 187, 187, 680, 680, 680, 680, 688, 688, 692, 692, 870, 870, 871, 871, 1063, 1063, 1063, 1063, 1386, 1386, 1401, 1401, 1424, 1424, 1467, 1467]}, "dispersion_cm-1": {"(ζ, 0, 0)": {"ζ = 0": [0, 0, 0, 49, 52, 53, 54, 56, 65, 67, 70, 73, 74, 76, 77, 78, 84, 86, 95, 95, 98, 100, 103, 107, 108, 109, 117, 125, 131, 135, 135, 137, 140, 145, 146, 146, 149, 149, 153, 160, 162, 163, 167, 170, 172, 179, 186, 220, 679, 679, 681, 682, 687, 687, 687, 689, 869, 870, 871, 871, 1063, 1063, 1063, 1063, 1388, 1393, 1403, 1407, 1411, 1421, 1464, 1475], "ζ = 1/4*": [24, 29, 45, 47, 51, 55, 59, 63, 67, 70, 70, 73, 75, 77, 79, 82, 85, 92, 93, 95, 96, 98, 101, 103, 108, 112, 120, 122, 130, 135, 136, 138, 143, 145, 145, 147, 149, 155, 155, 156, 164, 164, 167, 168, 170, 180, 183, 210, 679, 680, 681, 681, 687, 687, 689, 691, 869, 870, 871, 871, 1063, 1063, 1063, 1063, 1387, 1393, 1401, 1413, 1414, 1421, 1457, 1473], "ζ = 1/2": [39, 41, 42, 46, 58, 58, 66, 67, 67, 70, 71, 78, 80, 81, 81, 81, 88, 90, 92, 94, 96, 97, 103, 104, 111, 113, 114, 124, 126, 134, 134, 140, 142, 144, 147, 148, 148, 152, 155, 161, 161, 162, 169, 171, 181, 181, 185, 190, 679, 680, 681, 682, 687, 689, 691, 692, 870, 870, 870, 871, 1063, 1063, 1063, 1063, 1387, 1392, 1398, 1410, 1417, 1423, 1463, 1467]}, "(0, ζ, 0)": {"ζ = 0": [0, 0, 0, 49, 52, 53, 54, 56, 65, 67, 70, 73, 74, 76, 76, 78, 84, 86, 95, 95, 97, 99, 103, 107, 107, 109, 117, 125, 131, 135, 137, 138, 140, 140, 145, 149, 149, 153, 159, 160, 161, 162, 167, 167, 170, 179, 186, 218, 679, 679, 681, 682, 686, 687, 687, 689, 869, 869, 871, 871, 1063, 1063, 1063, 1063, 1393, 1400, 1403, 1405, 1411, 1421, 1465, 1471], "ζ = 1/4*": [13, 20, 27, 43, 52, 53, 55, 55, 58, 67, 69, 74, 75, 76, 78, 79, 84, 86, 89, 94, 99, 99, 103, 105, 108, 112, 115, 123, 131, 134, 136, 137, 140, 140, 146, 148, 152, 155, 158, 160, 160, 162, 166, 168, 170, 175, 194, 214, 679, 680, 681, 681, 686, 687, 688, 689, 869, 869, 871, 871, 1063, 1063, 1063, 1063, 1394, 1399, 1404, 1404, 1413, 1419, 1466, 1471], "ζ = 1/2": [26, 26, 40, 40, 52, 52, 56, 56, 62, 62, 68, 68, 77, 77, 80, 80, 82, 82, 95, 95, 97, 97, 103, 103, 111, 111, 118, 118, 131, 131, 137, 137, 140, 140, 147, 147, 155, 155, 158, 158, 161, 161, 166, 166, 172, 172, 205, 205, 680, 680, 680, 680, 686, 686, 688, 688, 869, 869, 871, 871, 1063, 1063, 1063, 1063, 1397, 1397, 1404, 1404, 1416, 1416, 1469, 1469]}, "(0, 0, ζ)": {"ζ = 0": [0, 0, 0, 49, 52, 53, 56, 56, 65, 67, 70, 73, 74, 76, 78, 79, 84, 86, 95, 96, 98, 102, 103, 107, 109, 114, 117, 125, 131, 135, 135, 137, 139, 140, 145, 146, 149, 153, 156, 160, 162, 163, 167, 170, 172, 179, 185, 217, 679, 679, 681, 682, 687, 687, 687, 689, 869, 871, 871, 872, 1063, 1063, 1063, 1063, 1388, 1393, 1403, 1407, 1409, 1411, 1421, 1474], "ζ = 1/4*": [20, 20, 27, 47, 48, 53, 53, 58, 62, 66, 70, 73, 74, 79, 81, 83, 85, 86, 89, 97, 98, 98, 102, 107, 111, 113, 114, 116, 130, 134, 134, 138, 138, 143, 143, 147, 152, 153, 156, 157, 162, 162, 168, 169, 177, 184, 188, 213, 679, 679, 681, 681, 686, 687, 688, 689, 869, 870, 871, 872, 1063, 1063, 1063, 1063, 1389, 1393, 1401, 1406, 1414, 1415, 1426, 1464], "ζ = 1/2": [35, 35, 38, 38, 44, 44, 58, 58, 65, 65, 74, 74, 81, 81, 84, 84, 86, 86, 89, 89, 92, 92, 102, 102, 111, 111, 115, 115, 131, 131, 135, 135, 141, 141, 146, 146, 152, 152, 155, 155, 162, 162, 169, 169, 181, 181, 203, 203, 679, 679, 681, 681, 686, 686, 688, 688, 870, 870, 872, 872, 1063, 1063, 1063, 1063, 1391, 1391, 1402, 1402, 1417, 1417, 1442, 1442]}}, "density_of_states": {"bin_width_cm-1": 100, "percent_of_modes": [31, 35, 1, 0, 0, 0, 11, 0, 6, 0, 6, 0, 0, 3, 8]}, "mean_frequency_cm-1": 415, "mean_frequency_by_element_cm-1": {"Rb": 84, "C": 982, "O": 446}, "debye_temperature_of_the_mean_frequency_K": 796, "widest_gap_cm-1": 456, "branch_groups": [{"branches": 48, "range_cm-1": [0, 223], "kinetic_energy_percent": {"Rb": 50, "O": 45}}, {"branches": 8, "range_cm-1": [679, 692], "kinetic_energy_percent": {"O": 93}}, {"branches": 4, "range_cm-1": [869, 873], "kinetic_energy_percent": {"C": 80, "O": 20}}, {"branches": 4, "range_cm-1": [1062, 1064], "kinetic_energy_percent": {"O": 100}}, {"branches": 8, "range_cm-1": [1386, 1493], "kinetic_energy_percent": {"C": 73, "O": 27}}], "zero_point_energy_meV_per_atom": 77.2, "vibrational_free_energy_meV_per_atom": {"50 K": 76, "100 K": 72, "200 K": 53, "298 K": 26, "600 K": -90, "1000 K": -296}, "vibrational_entropy_J_per_K_mol_atoms": {"50 K": 4.8, "100 K": 12.4, "200 K": 22.7, "298 K": 29.5, "600 K": 43.5, "1000 K": 55.1}, "isochoric_heat_capacity_J_per_K_mol_atoms": {"50 K": 8.1, "100 K": 13.3, "200 K": 16.3, "298 K": 18.1, "600 K": 21.7, "1000 K": 23.5}, "isochoric_specific_heat_at_298_K_J_per_g_K": 0.471, "mean_on_site_force_constant_N_per_m": {"Rb": 42, "C": 853, "O": 351}, "rms_displacement_along_one_axis_at_298_K_Å": {"Rb": 0.15, "C": 0.125, "O": 0.166}, "rms_displacement_along_one_axis_at_0_K_Å": {"Rb": 0.053, "C": 0.059, "O": 0.076}, "rms_displacement_by_axis_at_298_K_Å": {"Rb": {"a": 0.135, "b": 0.143, "c": 0.166}, "C": {"a": 0.111, "b": 0.12, "c": 0.138}, "O": {"a": 0.135, "b": 0.144, "c": 0.2}}}, "measured": ["The measured heat capacity is 19.6 J/(K·mol of atoms), at 298.15 K, from a thermochemical table (quoted by the CRC Handbook of Chemistry and Physics, 2000).", "The measured standard entropy is 30.22 J/(K·mol of atoms), at 298 K (quoted by the CRC Handbook of Chemistry and Physics, 2000).", "A measured heat capacity is at constant pressure, and so tends to lie above one at constant volume. It also includes any share of the spins and of the conduction electrons.", "A measured entropy includes any share of the spins and of the conduction electrons, and what expansion adds, which a value at a fixed volume leaves out.", "Measured: heat capacity 28.4 cal/(mol K) (291 to 320 K).", "Measured: heat capacity 118 J/(mol K) (298.15 K, evaluated compilation).", "Measured: standard entropy 181.3 J/(mol K) (298.15 K, evaluated compilation).", "Measured: standard entropy 181.3 J/(mol K) (monoclinic, 298 K)."], "ground_state": {"method": "r²SCAN", "program": "dft", "energy_above_hull_meV_per_atom": 0, "magnetic_order": "none"}, "notes_on_the_results": {"notes": ["The zone's boundary is listed only where a wave doubles the cell. The softest mode there has 82% of its kinetic energy on Rb and 15% on O. Rb moves furthest."]}, "run_times": {"this_property": ["r²SCAN single point (24 atoms, 32 k-points): 28 s on 4 vCPUs (AMD EPYC).", "r²SCAN single point, 162 runs: from 8 s (24 atoms, 32 k-points) to 32 s (48 atoms, 16 k-points) on 16 vCPUs, summing to 53 min.", "r²SCAN DFPT permittivity and Born charges with their ground state (24 atoms, 24 k-points, further k-points of its own for the field's response): 24 s on 16 vCPUs (AMD EPYC).", "phonopy, phonon spectrum and thermal properties from given force constants (24 atoms): 6 s on 4 vCPUs (AMD EPYC).", "phonopy, phonon density of states from given force constants (24 atoms): 3 s on 4 vCPUs (AMD EPYC).", "phonopy, phonon dispersion from given force constants (24 atoms): 2 s on 4 vCPUs (AMD EPYC).", "Together these used 14 vCPU-hours."]}}